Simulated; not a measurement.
{"formula": "Ca2CoSi2O7", "space_group": "P-42_1m", "property": "shifts of the vibrations at Γ with pressure", "method": {"name": "harmonic modes at Γ, from force constants by displacements in r²SCAN+U, in cells with 2% less and more volume, with the shape and atoms relaxed, in the same magnetic order", "program": "The DFT code, with our own scripts for the modes and their slopes", "known_error": "We haven't tested a magnet's slopes against measurement, but in 14 insulators without moments, half of 62 measured slopes, all under 10 cm⁻¹ per GPa, were met within 0.4."}, "notes": ["A Grüneisen parameter is −d ln ν/d ln V, and a slope is that times the frequency over the bulk modulus, both at zero pressure and 0 K.", "Under 50 cm⁻¹ neither a Grüneisen parameter nor a slope counts as a value, since a small error in the forces can change them much.", "In our tests, two codes' Grüneisen parameters differed by up to 0.15 for lines above 170 cm⁻¹, and mostly by up to 0.4 for those from 90 to 150, and none under 90 was compared. For a line near 90 cm⁻¹ that pressure softens fast, they were −5.9 and −4.4.", "Polar modes are taken at their transverse frequencies.", "The remaining notes are on the crystal's structure and ground state.", "In our tests on oxides, the gap in r²SCAN with a U missed measured ones by 0.5 eV on average, and was about as often too wide as too narrow.", "r²SCAN+U can choose the wrong magnetic order, or give one to a crystal that really has none."], "caution": "Some of these results are doubtful; see the notes after them.", "values": {"highest_mode_slope_cm-1_per_GPa": 7.1, "highest_mode_gruneisen_parameter": 0.67, "least_gruneisen_parameter_of_modes_from_50_cm-1": 0.08, "modes": [{"frequency_cm-1": 46, "symmetry": "A2", "allowed_in": "neither Raman nor infrared", "gruneisen_parameter": null, "slope_cm-1_per_GPa": null, "kinetic_energy_and_motion": "O 48%, Ca 47%"}, {"frequency_cm-1": 65, "symmetry": "E", "allowed_in": "Raman and infrared", "gruneisen_parameter": 4.3, "slope_cm-1_per_GPa": 2.9, "kinetic_energy_and_motion": "O 49%, Ca 26%, Co 16%"}, {"frequency_cm-1": 83, "symmetry": "B1", "allowed_in": "Raman", "gruneisen_parameter": 3.7, "slope_cm-1_per_GPa": 3.2, "kinetic_energy_and_motion": "Ca 80%"}, {"frequency_cm-1": 117, "symmetry": "E", "allowed_in": "Raman and infrared", "gruneisen_parameter": 2.5, "slope_cm-1_per_GPa": 3.0, "kinetic_energy_and_motion": "O 40%, Ca 37%, Co 16%"}, {"frequency_cm-1": 125, "symmetry": "A1", "allowed_in": "Raman", "gruneisen_parameter": 3.9, "slope_cm-1_per_GPa": 5.1, "kinetic_energy_and_motion": "Ca 91%"}, {"frequency_cm-1": 128, "symmetry": "B1", "allowed_in": "Raman", "gruneisen_parameter": 1.8, "slope_cm-1_per_GPa": 2.3, "kinetic_energy_and_motion": "O 48%, Co 28%, Si 16%"}, {"frequency_cm-1": 133, "symmetry": "E", "allowed_in": "Raman and infrared", "gruneisen_parameter": 0.8, "slope_cm-1_per_GPa": 1.1, "kinetic_energy_and_motion": "O 50%, Ca 20%, Co 20%"}, {"frequency_cm-1": 155, "symmetry": "E", "allowed_in": "Raman and infrared", "gruneisen_parameter": 0.8, "slope_cm-1_per_GPa": 1.3, "kinetic_energy_and_motion": "O 47%, Ca 33%"}, {"frequency_cm-1": 161, "symmetry": "E", "allowed_in": "Raman and infrared", "gruneisen_parameter": 2.4, "slope_cm-1_per_GPa": 3.9, "kinetic_energy_and_motion": "Ca 60%, Co 18%, O 17%"}, {"frequency_cm-1": 162, "symmetry": "B1", "allowed_in": "Raman", "gruneisen_parameter": 0.6, "slope_cm-1_per_GPa": 1.0, "kinetic_energy_and_motion": "O 45%, Co 40%"}, {"frequency_cm-1": 170, "symmetry": "B2", "allowed_in": "Raman and infrared", "gruneisen_parameter": 1.8, "slope_cm-1_per_GPa": 3.1, "kinetic_energy_and_motion": "Ca 48%, O 33%, Co 18%"}, {"frequency_cm-1": 195, "symmetry": "A1", "allowed_in": "Raman", "gruneisen_parameter": 0.8, "slope_cm-1_per_GPa": 1.6, "kinetic_energy_and_motion": "O 62%, Si 27%; shifts Si₂O₇ groups"}, {"frequency_cm-1": 197, "symmetry": "E", "allowed_in": "Raman and infrared", "gruneisen_parameter": 0.86, "slope_cm-1_per_GPa": 1.8, "kinetic_energy_and_motion": "O 58%, Co 17%"}, {"frequency_cm-1": 199, "symmetry": "B2", "allowed_in": "Raman and infrared", "gruneisen_parameter": 0.93, "slope_cm-1_per_GPa": 1.9, "kinetic_energy_and_motion": "Co 47%, O 21%, Ca 20%"}, {"frequency_cm-1": 210, "symmetry": "A2", "allowed_in": "neither Raman nor infrared", "gruneisen_parameter": 0.35, "slope_cm-1_per_GPa": 0.8, "kinetic_energy_and_motion": "Ca 48%, O 36%, Si 16%"}, {"frequency_cm-1": 213, "symmetry": "A1", "allowed_in": "Raman", "gruneisen_parameter": 1.18, "slope_cm-1_per_GPa": 2.6, "kinetic_energy_and_motion": "O 46%, Ca 35%, Si 19%"}, {"frequency_cm-1": 244, "symmetry": "A2", "allowed_in": "neither Raman nor infrared", "gruneisen_parameter": 0.88, "slope_cm-1_per_GPa": 2.2, "kinetic_energy_and_motion": "O 96%; bends Si₂O₇ groups"}, {"frequency_cm-1": 246, "symmetry": "B1", "allowed_in": "Raman", "gruneisen_parameter": 0.87, "slope_cm-1_per_GPa": 2.2, "kinetic_energy_and_motion": "O 99%; bends Si₂O₇ groups"}, {"frequency_cm-1": 259, "symmetry": "E", "allowed_in": "Raman and infrared", "gruneisen_parameter": 1.66, "slope_cm-1_per_GPa": 4.5, "kinetic_energy_and_motion": "Ca 52%, O 44%"}, {"frequency_cm-1": 264, "symmetry": "A1", "allowed_in": "Raman", "gruneisen_parameter": 2.07, "slope_cm-1_per_GPa": 5.7, "kinetic_energy_and_motion": "Ca 59%, O 40%"}, {"frequency_cm-1": 265, "symmetry": "B2", "allowed_in": "Raman and infrared", "gruneisen_parameter": 0.68, "slope_cm-1_per_GPa": 1.9, "kinetic_energy_and_motion": "O 65%, Ca 27%; bends Si₂O₇ groups"}, {"frequency_cm-1": 275, "symmetry": "E", "allowed_in": "Raman and infrared", "gruneisen_parameter": 1.03, "slope_cm-1_per_GPa": 2.9, "kinetic_energy_and_motion": "Co 43%, O 33%, Ca 16%"}, {"frequency_cm-1": 286, "symmetry": "B2", "allowed_in": "Raman and infrared", "gruneisen_parameter": 1.75, "slope_cm-1_per_GPa": 5.2, "kinetic_energy_and_motion": "Ca 49%, O 40%"}, {"frequency_cm-1": 307, "symmetry": "A1", "allowed_in": "Raman", "gruneisen_parameter": 0.89, "slope_cm-1_per_GPa": 2.8, "kinetic_energy_and_motion": "O 93%; bends Si₂O₇ groups"}, {"frequency_cm-1": 311, "symmetry": "E", "allowed_in": "Raman and infrared", "gruneisen_parameter": 0.79, "slope_cm-1_per_GPa": 2.5, "kinetic_energy_and_motion": "O 64%, Si 19%; bends Si₂O₇ groups"}, {"frequency_cm-1": 337, "symmetry": "E", "allowed_in": "Raman and infrared", "gruneisen_parameter": 0.77, "slope_cm-1_per_GPa": 2.7, "kinetic_energy_and_motion": "O 76%; bends Si₂O₇ groups"}, {"frequency_cm-1": 367, "symmetry": "B2", "allowed_in": "Raman and infrared", "gruneisen_parameter": 1.12, "slope_cm-1_per_GPa": 4.2, "kinetic_energy_and_motion": "O 59%, Ca 24%, Si 17%; bends Si₂O₇ groups"}, {"frequency_cm-1": 427, "symmetry": "B1", "allowed_in": "Raman", "gruneisen_parameter": 0.08, "slope_cm-1_per_GPa": 0.3, "kinetic_energy_and_motion": "O 74%, Si 25%; bends Si₂O₇ groups"}, {"frequency_cm-1": 445, "symmetry": "A2", "allowed_in": "neither Raman nor infrared", "gruneisen_parameter": 0.26, "slope_cm-1_per_GPa": 1.2, "kinetic_energy_and_motion": "O 63%, Si 33%; bends Si₂O₇ groups"}, {"frequency_cm-1": 452, "symmetry": "E", "allowed_in": "Raman and infrared", "gruneisen_parameter": 0.56, "slope_cm-1_per_GPa": 2.6, "kinetic_energy_and_motion": "O 74%, Si 23%; bends Si₂O₇ groups"}, {"frequency_cm-1": 471, "symmetry": "A1", "allowed_in": "Raman", "gruneisen_parameter": 0.7, "slope_cm-1_per_GPa": 3.4, "kinetic_energy_and_motion": "O 94%; bends Si₂O₇ groups"}, {"frequency_cm-1": 475, "symmetry": "B2", "allowed_in": "Raman and infrared", "gruneisen_parameter": 0.78, "slope_cm-1_per_GPa": 3.8, "kinetic_energy_and_motion": "O 92%; bends Si₂O₇ groups"}, {"frequency_cm-1": 481, "symmetry": "E", "allowed_in": "Raman and infrared", "gruneisen_parameter": 0.84, "slope_cm-1_per_GPa": 4.2, "kinetic_energy_and_motion": "O 73%, Si 19%; bends Si₂O₇ groups"}, {"frequency_cm-1": 481, "symmetry": "B1", "allowed_in": "Raman", "gruneisen_parameter": 1.55, "slope_cm-1_per_GPa": 7.7, "kinetic_energy_and_motion": "O 68%, Co 17%; bends Si₂O₇ groups"}, {"frequency_cm-1": 501, "symmetry": "A2", "allowed_in": "neither Raman nor infrared", "gruneisen_parameter": 1.18, "slope_cm-1_per_GPa": 6.1, "kinetic_energy_and_motion": "O 97%; bends Si₂O₇ groups"}, {"frequency_cm-1": 535, "symmetry": "E", "allowed_in": "Raman and infrared", "gruneisen_parameter": 0.62, "slope_cm-1_per_GPa": 3.4, "kinetic_energy_and_motion": "O 73%, Si 19%; bends Si₂O₇ groups"}, {"frequency_cm-1": 595, "symmetry": "E", "allowed_in": "Raman and infrared", "gruneisen_parameter": 0.85, "slope_cm-1_per_GPa": 5.2, "kinetic_energy_and_motion": "O 79%; bends Si₂O₇ groups"}, {"frequency_cm-1": 613, "symmetry": "A1", "allowed_in": "Raman", "gruneisen_parameter": 0.7, "slope_cm-1_per_GPa": 4.4, "kinetic_energy_and_motion": "O 73%, Si 27%; bends Si₂O₇ groups"}, {"frequency_cm-1": 614, "symmetry": "B2", "allowed_in": "Raman and infrared", "gruneisen_parameter": 0.69, "slope_cm-1_per_GPa": 4.4, "kinetic_energy_and_motion": "O 78%, Si 16%; bends Si₂O₇ groups"}, {"frequency_cm-1": 656, "symmetry": "A1", "allowed_in": "Raman", "gruneisen_parameter": 0.56, "slope_cm-1_per_GPa": 3.8, "kinetic_energy_and_motion": "O 50%, Si 49%; stretches Si–O symmetrically"}, {"frequency_cm-1": 671, "symmetry": "B2", "allowed_in": "Raman and infrared", "gruneisen_parameter": 0.6, "slope_cm-1_per_GPa": 4.2, "kinetic_energy_and_motion": "Si 52%, O 47%; stretches Si–O symmetrically"}, {"frequency_cm-1": 839, "symmetry": "E", "allowed_in": "Raman and infrared", "gruneisen_parameter": 0.44, "slope_cm-1_per_GPa": 3.9, "kinetic_energy_and_motion": "O 88%; stretches Si–O symmetrically"}, {"frequency_cm-1": 906, "symmetry": "B2", "allowed_in": "Raman and infrared", "gruneisen_parameter": 0.37, "slope_cm-1_per_GPa": 3.5, "kinetic_energy_and_motion": "O 76%, Si 23%; stretches Si–O symmetrically"}, {"frequency_cm-1": 907, "symmetry": "A1", "allowed_in": "Raman", "gruneisen_parameter": 0.37, "slope_cm-1_per_GPa": 3.4, "kinetic_energy_and_motion": "O 79%, Si 21%; stretches Si–O symmetrically"}, {"frequency_cm-1": 909, "symmetry": "E", "allowed_in": "Raman and infrared", "gruneisen_parameter": 0.46, "slope_cm-1_per_GPa": 4.3, "kinetic_energy_and_motion": "O 57%, Si 43%; stretches Si–O antisymmetrically"}, {"frequency_cm-1": 909, "symmetry": "B1", "allowed_in": "Raman", "gruneisen_parameter": 0.48, "slope_cm-1_per_GPa": 4.5, "kinetic_energy_and_motion": "O 60%, Si 40%; stretches Si–O antisymmetrically"}, {"frequency_cm-1": 980, "symmetry": "E", "allowed_in": "Raman and infrared", "gruneisen_parameter": 0.57, "slope_cm-1_per_GPa": 5.8, "kinetic_energy_and_motion": "O 68%, Si 32%; stretches Si–O antisymmetrically"}, {"frequency_cm-1": 988, "symmetry": "A2", "allowed_in": "neither Raman nor infrared", "gruneisen_parameter": 0.44, "slope_cm-1_per_GPa": 4.5, "kinetic_energy_and_motion": "O 59%, Si 40%; stretches Si–O antisymmetrically"}, {"frequency_cm-1": 1012, "symmetry": "A1", "allowed_in": "Raman", "gruneisen_parameter": 0.49, "slope_cm-1_per_GPa": 5.1, "kinetic_energy_and_motion": "O 55%, Si 45%; stretches Si–O antisymmetrically"}, {"frequency_cm-1": 1015, "symmetry": "B2", "allowed_in": "Raman and infrared", "gruneisen_parameter": 0.48, "slope_cm-1_per_GPa": 5.0, "kinetic_energy_and_motion": "O 52%, Si 47%; stretches Si–O antisymmetrically"}, {"frequency_cm-1": 1028, "symmetry": "E", "allowed_in": "Raman and infrared", "gruneisen_parameter": 0.67, "slope_cm-1_per_GPa": 7.1, "kinetic_energy_and_motion": "O 73%, Si 27%; stretches Si–O antisymmetrically"}], "bulk_modulus_GPa": 97, "percent_change_of_axes_for_1_percent_of_volume": {"a": 0.31, "c": 0.39}}, "structure": {"cell": {"a": 7.832, "c": 5.004}, "sites": [["Ca", "4e", 0.1692, 0.6692, 0.4992], ["Co", "2a", 0, 0, 0], ["Si", "4e", 0.3592, 0.8592, 0.0699], ["O", "2c", 0, 0.5, 0.8149], ["O", "4e", 0.3571, 0.8571, 0.7507], ["O", "8f", 0.0817, 0.1863, 0.7755]], "relaxed_in": "r²SCAN+U (U = 2.3 eV on Co)", "starting_structure": "a calculated one from the Materials Project"}, "ground_state": {"method": "r²SCAN+U", "program": "dft", "energy_above_hull_meV_per_atom": 15, "magnetic_order": "antiferromagnetic"}, "notes_on_the_results": {"notes": ["Its harmonic spectrum, by frozen waves, has a mode of 29i cm⁻¹ at X, so the crystal may distort at 0 K, and all of this is for the undistorted structure."]}, "run_times": {"this_property": ["r²SCAN+U relaxation in a fixed cell, 5 runs (24 atoms, 128 k-points, spin-polarised): from 32 s (2 steps) to 65 s (5 steps) on 16 vCPUs (AMD EPYC), summing to 4.0 min.", "r²SCAN+U finite-difference Γ-point phonons with their ground state, 3 runs (24 atoms, 45 k-points, spin-polarised): 8.0 to 8.7 min each on 16 vCPUs (AMD EPYC), summing to 25 min.", "Together these used 7.8 vCPU-hours."]}}